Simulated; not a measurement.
{"formula": "Ni5GaB", "space_group": "P4/mmm", "property": "orbital make-up of the electronic states", "method": {"name": "r²SCAN, with Löwdin's projections of the states", "program": "our DFT code", "known_error": "In our tests on 61 crystals, our DFT code and VASP agreed within 0.05 eV on a centre and 1 point on a share nine times in ten, but another choice of orbitals often changes a share by 10 to 60% of itself, and typically moves a centre by 0.1 eV, or by 0.3 for an early metal's d and 0.7 for a metal's p."}, "notes": ["Our DFT code projects the states on free atoms' orbitals, made orthogonal by Löwdin's method, and our own script averages over energy, so counts and shares are approximate.", "A shell's centre is the mean energy of the middle 80% of its filled states, over all its element's atoms, and its marks are the means around their 10% and 90% points. Its count includes its share of the bonds, so a formally empty shell has one too.", "Energies are from the Fermi level, and states are counted down to −12 eV, or −17 for Ga 4s, Ga 4p and B 2p. A shell may have gaps between its marks, so its centre is a mean and needn't be a level. Weight in a distant band can pull a mark far out, and the centre too.", "Densities of states are of both spins, and are converged to about 5%, except beside narrow peaks and in dips. Those at the Fermi level are averaged over about 0.1 eV, so beside a steep edge they take in its tail.", "The rest of the states lies in shells that aren't named, such as most elements' outer s, or in no orbital, as between the atoms. Most metals' empty p shells aren't projected on, so their neighbours' counts and shares take in part of that weight."], "caution": "The crystal's structure or ground state is in some doubt; see the notes after the results.", "values": {"filled_shells": {"Ni 3d": {"electrons_per_atom": 8.8, "centre_eV": -1.98, "lower_mark_eV": -4.0, "upper_mark_eV": -0.6}, "Ga 4s": {"electrons_per_atom": 1.3, "centre_eV": -7.69, "lower_mark_eV": -9.8, "upper_mark_eV": -3.2}, "Ga 4p": {"electrons_per_atom": 2.6, "centre_eV": -4.21, "lower_mark_eV": -7.4, "upper_mark_eV": -1.7}, "B 2p": {"electrons_per_atom": 2.9, "centre_eV": -4.25, "lower_mark_eV": -6.1, "upper_mark_eV": -1.1}}, "states_at_the_fermi_level_per_eV_per_atom": 0.67, "mean_states_per_eV_per_atom_in_ranges_from_the_fermi_level": {"−1.5 to 0 eV": 1.82, "−0.3 to 0 eV": 0.76, "0 to 0.3 eV": 0.63, "0 to 1.5 eV": 0.35}, "shares_at_the_fermi_level_percent": {"Ni 3d": 83, "B 2p": 5, "Ga 4p": 3, "Ga 4s": 2, "the rest": 7}, "states_at_the_fermi_level_per_eV_per_atom_of_its_element": {"Ni 3d": 0.77, "Ga 4s": 0.078, "Ga 4p": 0.16, "B 2p": 0.25}}, "structure": {"cell": {"a": 3.463, "c": 6.028}, "sites": [["Ni", "1a", 0, 0, 0], ["Ni", "4i", 0, 0.5, 0.3046], ["Ga", "1c", 0.5, 0.5, 0], ["B", "1b", 0, 0, 0.5]], "relaxed_in": "r²SCAN", "starting_structure": "a calculated one from the Alexandria database"}, "ground_state": {"method": "r²SCAN", "program": "our DFT code", "energy_above_hull_meV_per_atom": 69, "magnetic_order": "ferromagnetic"}, "notes_on_the_results": {"notes": ["Within 1.5 eV of the Fermi level the density of states, per eV and atom and averaged over about 0.1 eV, is highest (2.63) at −1.00 eV. Within 1.5 eV of the Fermi level it is lowest (0.15) at +0.70 eV.", "The remaining notes are on the crystal's structure and ground state.", "DFT often gives a metal weak moments that the real one lacks, so this one's may not be real."]}, "run_times": {"this_property": ["Our DFT code, r²SCAN single point with density of states (7 atoms, 600 k-points, 3,971-point k-mesh for the density of states, spin-polarised): 26 s on 16 vCPUs (AMD EPYC)."]}}